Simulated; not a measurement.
{"formula": "LaMg3Bi3", "space_group": "R-3", "property": "point defect", "of": {"defect": "interstitial Mg"}, "method": {"name": "r²SCAN+rVV10 supercell at one k-point, searched from several starting structures in PBEsol, corrected for its size, and set against HSE06's band edges", "program": "VASP 6.6.1, with our DFT code for the band edges and the permittivity, and pydefect 0.10.1 for the correction"}, "notes": ["Charges from +2 to 0 were calculated, in a supercell of 56 atoms whose images lie 12.2 Å apart. There, at one mean-value k-point, away from Γ, VASP relaxed seven defect structures with PBEsol, and then, with r²SCAN+rVV10, the best at each charge that the defect held. A relaxation stops, often at its first step in the second functional, once it is predicted to gain under 4 meV more in the first or 8 meV in the second, and that gain is counted. One that runs out of steps may have up to 50 meV left. The size correction (after Kumagai and Oba) uses a static permittivity of 18 to 24 by axis.", "Only its likeliest places were calculated, so a lower one may have been missed. Only the nearest neighbours are listed, so longer bonds may be left out.", "The remaining notes are on the crystal's structure and ground state.", "Without spin–orbit coupling, the gap in r²SCAN+rVV10 of a compound of Pb, Bi or Po can be far wider than the real one, as it is in PbTe and Bi₂Te₃.", "With spin–orbit coupling a gap in r²SCAN+rVV10 is usually too narrow, so it needn't be nearer the real one than the gap without."], "caution": "Some of these results are doubtful; see the notes after them.", "values": {"host_band_gap_eV": 1.04, "stable_charges": [2, 1, 0], "further_charges_may_be_stable": true, "transition_levels": [{"charges": "+2/+1", "above_valence_band_eV": 0.98, "below_conduction_band_eV": 0.06, "kind": "shallow donor"}, {"charges": "+1/0", "above_valence_band_eV": 1.03, "below_conduction_band_eV": 0.01, "kind": "shallow donor"}], "formation_energy_with_fermi_level_at_valence_band_top_eV": {"+2": -0.92, "+1": 0.07, "0": 1.09}, "formation_energy_with_fermi_level_in_mid_gap_eV": 0.12, "growth_for_these_energies": {"favours_the_defect": "most", "chemical_potentials_from_elements_at_0_K_eV": {"Mg": 0.0}, "in_equilibrium_with": ["elemental Mg"]}, "opposite_growth": {"chemical_potentials_from_elements_at_0_K_eV": {"Mg": -0.51}, "in_equilibrium_with": ["solid Mg₃Bi₂ from the Materials Project", "solid La₃Mg₂Bi₆ (structure by analogy)"], "adds_to_formation_energy_eV": 0.51}}, "structure": {"cell": {"a": 8.25, "c": 22.95}, "sites": [["La", "6c", 0, 0, 0.1663], ["Mg", "18f", 0.0022, 0.3343, 0.6235], ["Bi", "18f", 0.0014, 0.3319, 0.42]], "relaxed_in": "r²SCAN+rVV10", "starting_structure": "a guess, made by putting other elements into another crystal's structure, and relaxing or resizing it with learned potentials"}, "ground_state": {"method": "r²SCAN+rVV10", "program": "our DFT code", "energy_above_hull_meV_per_atom": 0, "magnetic_order": "none"}, "notes_on_the_results": {"notes": ["Aligned by the mean electrostatic potential, HSE06's valence-band top lies 0.05 eV below r²SCAN+rVV10's, and its conduction-band bottom 0.05 eV above r²SCAN+rVV10's, whose gap is 0.95 eV with the supercell's settings. These values leave out spin–orbit coupling, which narrows the ground state's gap by 0.48 eV. Unless it is said below, a deep level stays put while those edges move, so its depth changes by that edge's shift.", "The level (+2/+1) is shallow: no deeper state of its electron was found by a search that began in PBEsol, and a hydrogen-like model with a calculated band mass of 0.45 free-electron masses binds it by roughly 0.061 eV. The level (+1/0) is shallow: no deeper state of its electron was found by a search that began in PBEsol, and a hydrogen-like model with a calculated band mass of 0.45 free-electron masses binds it by roughly 0.015 eV.", "At a charge of +2, it has 6 Bi at 3.23 Å.", "At a charge of 0 it or the atoms near it can rearrange, but the best such structure that was found misses being stable by 0.30 eV where it comes nearest: it has 6 Mg at 3.07 to 3.11 Å, 6 Bi at 3.26 to 3.49 Å and 1 La at 3.81 Å.", "Much of the conduction-band bottom lies on La, whose 4f levels r²SCAN+rVV10 misplaces, so the defect's levels are less sure than usual. No run was made at a negative charge, since the search stops where PBEsol shows no level of the defect's own for more electrons, so such a state isn't ruled out.", "With the Fermi level less than 0.46 eV above the valence-band top its energy is below zero, so it would form until it had pushed the Fermi level back."], "on_the_method": {"known_error": "This sort of defect wasn't checked systematically, but donors' levels deeper than 0.1 eV were 0.4 eV from measured ones on average, and anion vacancies' 0.6 eV; formation energies were 0.5 eV off for Schottky and Frenkel pairs, nearly all in halides, and a like calculation of neutral oxygen vacancies was 0.8 eV off."}}, "run_times": {"this_property": ["Our DFT code, r²SCAN single point, 2 runs (14 atoms): 7 s (25 k-points) and 18 s (98 k-points) on 4 vCPUs (AMD EPYC).", "Our DFT code, r²SCAN single point with band energies, 2 runs (14 atoms, 25 k-points): 8 s (bands at 32 k-points) and 15 s (bands at 44 k-points) on 16 vCPUs (AMD EPYC).", "Our DFT code, r²SCAN single point with band energies (14 atoms, 25 k-points, bands at 15 k-points): 11 s on 4 vCPUs (AMD EPYC).", "Our DFT code, HSE06 single point with band energies (14 atoms, 50 k-points, bands at 1 k-point): 2.5 min on 16 vCPUs (AMD EPYC).", "Our DFT code, r²SCAN single point with band energies (14 atoms, 50 k-points, bands at 4 k-points): 26 s on 4 vCPUs (Intel Xeon).", "Our DFT code, r²SCAN DFPT Γ-point phonons, permittivity and Born charges with their ground state (14 atoms, 4×4×4 k-mesh, 6×6×6 k-mesh for the density and further k-points of its own for the field's response): 3.4 min on 16 vCPUs (AMD EPYC).", "pydefect, finite-size charge corrections, 7 runs: 2 to 3 s each on 4 vCPUs (Intel Xeon), summing to 18 s.", "Its runs, timed or not, include those on the perfect crystal, and any on an element, but not those behind its hull of competing phases."]}}